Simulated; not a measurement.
{"title": "the dangling bond of (*Ge)₂(*SiH)Ge• taking F from F₂, on Si₀.₅Ge₀.₅(100)-(2×1), with one H on each dimer atom", "sort": "a dangling bond's halogenation", "process": "chemical etching, by neutral molecules or atoms in a vacuum, with no ions, light or solvent", "equation": "(*Ge)₂(*SiH)Ge• + F₂(g) → (*Ge)₂(*SiH)GeF + F(g)", "notation": "A star marks an atom that is bound to the rest of the solid, a dot a dangling bond, and (g) one molecule or atom in the gas.", "surface": "Si₀.₅Ge₀.₅(100)-(2×1), with one H on each dimer atom. On the reacting Ge atom, H was taken off, which leaves a dangling bond.", "molecules": ["F₂, fluorine"], "series": [{"series": "A dangling bond takes a halogen from a molecule (the surface: Si₀.₅Ge₀.₅(100)-(2×1), with one H on each dimer atom; the site: 1; the atom's end groups: none; the atom's bonds to the solid: 3)", "what_changes": "the etchant", "here": "F₂"}, {"series": "A dangling bond takes a halogen from a molecule (the etchant: F₂; the atom's end groups: none; the atom's bonds to the solid: 3)", "what_changes": "the surface and its site", "here": "Si₀.₅Ge₀.₅(100)-(2×1), with one H on each dimer atom; site 1; (*Ge)₂(*SiH)Ge"}], "method": {"slab": "The slab was cut from the bulk crystal, with 7 atomic layers and an H-capped back. The lowest 2 layers and their H are held. For this record DFT relaxed all but the 32 held atoms of the slab's 79 (Ge₂₈Si₂₈H₂₃), in a periodic cell of 11.07 by 11.07 Å at 90° (1.22 nm²) that is 27.5 Å high. The cell's sides and the held atoms' places were set beforehand, with our DFT code, another plane-wave PAW code.", "dft": "Plane-wave PAW DFT in VASP 6.6.1, with a cutoff of 500 eV, a 2×2 mesh of k-points shifted from Γ by 0.5 and 0.5 of a step, Gaussian smearing of 0.01 eV and a dipole correction. Each gas is one molecule in a box, at the same cutoff. The PAW datasets are VASP's F_GW_new, Ge_GW, Ge_d, H_GW and Si, whose projectors are applied in real space on slabs. Of an element's two, the one with the d shell as valence is for its atoms in the bonds that the search named, those that leave, those bound to N, O or F before the step, and a gas's. Structures were converged on r²SCAN+rVV10's own forces, to 0.03 eV/Å unless a doubt says otherwise, by our optimiser, in which a learned potential only chooses the next point. Each energy is then a single point from a fresh start, with its total moment held at a whole number. Where a closed shell on a slab had orbitals that polarise easily, or a narrow gap, a start with opposed moments was tried too, and a triplet if that won, if the gap was narrow or, in r²SCAN+rVV10, if one atom had filled and empty levels close together. A molecule with a small gap was tried at other total moments. Other methods began from r²SCAN+rVV10's moments, and on a slab kept an open shell's total. The lowest state is given, and that search can miss a lower one. The values in HSE06-D3(BJ), rev-vdW-DF2 and RPBE are such single points on r²SCAN+rVV10's structures, and not those methods' own minima or saddles. RPBE has no dispersion term, so can put a state that dispersion binds, as it does a large adsorbed molecule, far too high. The values on a finer k-mesh are single points on the same structures. Short launches in RPBE start each run, seed its spins, and print the charges of r²SCAN+rVV10's orbitals, which they then hold still. Their energies and forces, of which VASP can warn, aren't used. HSE06's exact exchange is on VASP's coarser grid (PRECFOCK = Fast), which by an estimate puts about 1% of such cases off by 0.02 to 0.05 eV, or over 10% of a small value.", "search": "Paths were searched with the potential PET-MAD (PET-MAD-S 1.6, learned from r²SCAN without spin), with D3(BJ) added. From 1 choice of reacting atoms it relaxed 80 poses with the bonds half made, tried to climb from 16 of them to saddles, and drove the bonds from 10 other starts, and found 9 paths, repeats included. One of the lowest paths was then tried in DFT. A lower path, or another reaction altogether, may exist. Any barrier between the gas and the path's start wasn't searched for in DFT. Beside those counts, a second search from 40 new starts, with another learned potential, offered DFT no further path. The lowest product was also sought by a second search, from new starts.", "zero_point_terms": "They are harmonic, from the vibrations of 7 atoms at and around the reacting bonds, with all the others held. DFT's are from central differences of 0.03 Å, which soften the turning of an X–H, so that a free H₂'s or HF's reads up to about 200i cm⁻¹. "}, "known_errors": ["For five abstractions of H from silanes and germane by H or Br atoms in the gas, whose measured activation energies are 0.03 to 0.22 eV, r²SCAN+rVV10 and HSE06-D3(BJ) gave no barrier, and CCSD(T) on r²SCAN+rVV10's paths was 67% too low, so all missed our mark. These checks, and any counts of repeated searches, are from calculations in our DFT code, another code. The quickest 26 of 28 steps that were searched afresh in both codes had the same sort of outcome, though in one a search found only a part of the path. Their r²SCAN+rVV10 barriers and other energies differed by a mean 0.018 eV (under 2%), and by at most 0.05 eV but for two reaction energies (0.13 and 0.28 eV), whose searches probably found different products. The other 2 weren't compared.", "In a random 44 steps with a whole barrier, a harder search from another seed moved that by a mean 0.04 eV (3%), and lowered no highest saddle by over 0.05 eV, but in two it found only a barrier 0.3 or 0.5 eV (5 or 48%) higher. Of eight with a partial or stray path, it lowered one by 1.05 eV (75% of those barriers' mean). Of 11 with no barrier, it gave a saddle in one. ", "Energies are electronic ones, extrapolated to no smearing, with no zero-point, thermal or entropy terms and no spin–orbit coupling. They hold for this slab and coverage, and the slab's size wasn't varied for this case."], "doubts": ["Semilocal DFT spreads an unpaired electron too widely, which usually lowers a radical's barriers, and can remove them.", "The alloy is one random arrangement, with each layer half Ge and every dimer Si–Ge, whereas Ge gathers at a real face.", "Some of these results are doubtful; see the notes after them."], "reacting_bonds": {"mechanism_searched": "The reacting Ge atom takes F from the molecule, whose rest leaves as a radical.", "site_and_mechanism": "directly", "bonds_to_form": ["Ge52–F80"], "bonds_to_break": ["F80–F81"]}, "outcome": "No barrier was found along this path. DFT followed it downhill to the reacted state. It starts 0.25 eV below the reactants apart, with the gas's nearest atom 3.7 Å from one of the surface's. The step's largest rise is from the path's end to the products apart.", "values": [{"quantity": "barrier from the path's start to its end", "definition": "No saddle was found, in r²SCAN+rVV10. The other methods didn't test that.", "eV": {"r²SCAN+rVV10": 0.0}}, {"quantity": "largest rise, with further reactions", "definition": "Each method's own largest rise from one state to a later one, between the reactants and the products, among the states that it calculated. In r²SCAN+rVV10 it's from the path's end to the products apart. It isn't that of the equation as written, since other bonds have changed too (in the path's end, Si47–F81 formed).", "eV": {"r²SCAN+rVV10": 3.63, "HSE06-D3(BJ)": 3.37, "rev-vdW-DF2": 3.9, "RPBE": 3.45, "r²SCAN+rVV10 on a finer k-mesh": 3.63}, "agreement": "The slab's 3 methods with dispersion span 0.53 eV, or 15% of r²SCAN+rVV10's value.", "zero_point_term_to_add_eV": {"r²SCAN+rVV10": -0.06}}, {"quantity": "reaction energy", "definition": "The energy of the products apart less that of the reactants apart. It's negative where the step releases energy. The surface after was relaxed from this path's end, and may not be in its lowest form.", "eV": {"r²SCAN+rVV10": -3.21, "HSE06-D3(BJ)": -3.24, "rev-vdW-DF2": -2.71, "RPBE": -2.74, "r²SCAN+rVV10 on a finer k-mesh": -3.2}, "agreement": "The slab's 3 methods with dispersion agree on the sign, and span 0.53 eV, or 17% of r²SCAN+rVV10's value. RPBE, without dispersion, has the same sign as r²SCAN+rVV10.", "zero_point_term_to_add_eV": {"r²SCAN+rVV10": -0.01}}, {"quantity": "reaction energy before anything leaves, with further reactions", "definition": "The energy of the path's end less that of the reactants apart. It isn't that of the equation as written, since other bonds have changed too (in the path's end, Si47–F81 formed).", "eV": {"r²SCAN+rVV10": -6.83, "HSE06-D3(BJ)": -6.61, "rev-vdW-DF2": -6.61, "RPBE": -6.19, "r²SCAN+rVV10 on a finer k-mesh": -6.83}, "agreement": "The slab's 3 methods with dispersion agree on the sign, and span 0.22 eV, or 3% of r²SCAN+rVV10's value. RPBE, without dispersion, has the same sign as r²SCAN+rVV10.", "zero_point_term_to_add_eV": {"r²SCAN+rVV10": 0.05}}, {"quantity": "desorption energy of what leaves, with further reactions", "definition": "The energy of the products apart less that of the path's end. It includes the surface's relaxation afterwards, and no barrier to it was searched for. It isn't that of the equation as written, since other bonds have changed too (in the path's end, Si47–F81 formed).", "eV": {"r²SCAN+rVV10": 3.63, "HSE06-D3(BJ)": 3.37, "rev-vdW-DF2": 3.9, "RPBE": 3.45, "r²SCAN+rVV10 on a finer k-mesh": 3.63}, "agreement": "The slab's 3 methods with dispersion agree on the sign, and span 0.53 eV, or 15% of r²SCAN+rVV10's value. RPBE, without dispersion, has the same sign as r²SCAN+rVV10.", "zero_point_term_to_add_eV": {"r²SCAN+rVV10": -0.06}}], "notes": ["A separate search over sites and conformers found no product of this equation alone that lies more than 0.05 eV below this path's."], "states": {"about": "All of these are r²SCAN+rVV10's, unless a key names another method. An atom's number is its place in the cell, and a bonded neighbour is any atom within about 1.3 times the sum of the covalent radii, which at a saddle can be a mere contact. Energies count from the surface before the step, with any arriving gas far away. Stiff vibrations are the harmonic ones above 1300 cm⁻¹, of the atoms around the reacting bonds alone. An atom's moment is that within its Voronoi cell. A slab's gap and edges are those of the whole thin slab at its k-points, surface states and underside included, so they aren't the material's own. Those points omit Γ, so they can overstate even the slab's gap, and serve only to compare states. Where a molecule has no bound empty level, its LUMO is a state of its box. The dipole is the whole cell's, and is positive where its positive end is on top. Bader's charges are left out where their basins were doubtful, and on a slab with covalent bonds between like atoms, where their signs can mislead. Hirshfeld's are on another scale, and are usually several times smaller. ", "in_order": [{"state": "the surface before the step", "is": "a minimum", "stiff_vibrations_per_cm": [2156], "bonded_neighbours_Å": {"Ge52": "Ge44 2.45, Ge45 2.45, Si49 2.46"}, "hirshfeld_charges_e": {"Ge52": 0.01}, "moments_muB": {"cell": 1.0, "Ge52": 0.59}, "gap_eV": {"r²SCAN+rVV10": 0.89, "HSE06-D3(BJ)": 1.24}, "band_edges_from_the_vacuum_eV": {"r²SCAN+rVV10": {"highest_filled": -4.99, "lowest_empty": -4.1}, "HSE06-D3(BJ)": {"highest_filled": -5.15, "lowest_empty": -3.92}}, "dipole_e_Å": -0.01}, {"state": "the arriving gas", "is": "a molecule of F₂", "lengths_Å": {"F80–F81": 1.4}, "bonded_neighbours_Å": {"F80": "F81 1.40", "F81": "F80 1.40"}, "hirshfeld_charges_e": {"F80": 0.0, "F81": 0.0}, "homo_lumo_gap_eV": {"r²SCAN+rVV10": 4.66, "HSE06-D3(BJ)": 7.13}}, {"state": "the path's start", "is": "no minimum, but the point from which DFT's free relaxation began, as the potential's search placed it", "energy_eV": -0.25, "lengths_Å": {"Ge52–F80": 3.67, "F80–F81": 1.57}}, {"state": "the path's end", "is": "a minimum", "energy_eV": -6.83, "lengths_Å": {"Ge52–F80": 1.76, "F80–F81": 3.45}, "stiff_vibrations_per_cm": [2170], "bonded_neighbours_Å": {"Ge52": "F80 1.76, Ge44 2.44, Ge45 2.45, Si49 2.46", "F80": "Ge52 1.76", "F81": "Si47 1.64"}, "hirshfeld_charges_e": {"Ge52": 0.19, "F80": -0.26, "F81": -0.19}, "moments_muB": {"cell": 1.0, "Ge38": 0.45}, "gap_eV": {"r²SCAN+rVV10": 0.42, "HSE06-D3(BJ)": 0.73}, "dipole_e_Å": -0.35, "other_bonds_since_the_reactants": "Si47–F81 formed, and Ge38–Si47 parted"}, {"state": "the surface after the step", "is": "a minimum", "lengths_Å": {"Ge52–F80": 1.77}, "stiff_vibrations_per_cm": [2167], "bonded_neighbours_Å": {"Ge52": "F80 1.77, Ge44 2.44, Ge45 2.45, Si49 2.46", "F80": "Ge52 1.77"}, "hirshfeld_charges_e": {"Ge52": 0.18, "F80": -0.26}, "gap_eV": {"r²SCAN+rVV10": 1.65, "HSE06-D3(BJ)": 2.04}, "band_edges_from_the_vacuum_eV": {"r²SCAN+rVV10": {"highest_filled": -5.38, "lowest_empty": -3.73}, "HSE06-D3(BJ)": {"highest_filled": -5.6, "lowest_empty": -3.56}}, "dipole_e_Å": -0.22}, {"state": "the leaving gas", "is": "an atom of F", "bonded_neighbours_Å": {"F81": "none"}, "hirshfeld_charges_e": {"F81": 0.0}, "moments_muB": {"molecule": 1.0, "F81": 1.0}}]}, "structures": {"about": "Positions in Å of the reacting groups and the atoms that hold them, with the vacuum along +z. The minima and saddles are r²SCAN+rVV10's. The slab is periodic in its plane, so two bonded atoms may be printed a cell apart.", "the path's start": "Ge44 6.83 1.40 13.98; Ge45 9.65 4.23 13.90; Si47 9.79 -1.46 13.94; Si49 6.04 5.11 15.16; Ge52 7.75 3.33 15.16; F80 8.35 2.73 18.73; F81 8.78 2.32 20.19", "the path's end": "Ge44 6.81 1.41 13.91; Ge45 9.65 4.23 13.85; Si47 9.45 -1.11 14.60; Si49 6.04 5.11 15.12; Ge52 7.74 3.33 15.09; F80 8.20 2.98 16.76; F81 8.61 -0.29 15.74"}, "notes_on_the_results": {"doubts": ["By the path's end, Si47–F81 formed, and Ge38–Si47 parted too. The equation doesn't show that, and the energies include it."]}, "run_times": ["r²SCAN+rVV10 relaxation in VASP, with the learned potential PET-MAD choosing the steps (79 atoms): 1,689 s on 16 vCPUs (Intel Xeon).", "r²SCAN+rVV10 single point in VASP, after a rough start in RPBE, 10 runs (79 to 81 atoms): 336 to 2,402 s each on 32 vCPUs (AMD EPYC, Intel Xeon).", "search for the step's paths with the learned potential PET-MAD and D3(BJ) (81 atoms): 412 s on 16 vCPUs (Intel Xeon).", "starts for a second search with the learned potential PET-MAD and D3(BJ) (81 atoms): 199 s on 8 vCPUs (Intel Xeon).", "searches for saddles and their ends with a learned potential, and not DFT (81 atoms): 101 s on one shared H100.", "r²SCAN+rVV10 relaxation in VASP, with the learned potential PET-MAD choosing the steps, 5 runs (79 to 81 atoms): 558 to 13,936 s each on 32 vCPUs (AMD EPYC).", "r²SCAN+rVV10 relaxation of a molecule in VASP, with the learned potential PET-MAD choosing the steps, 2 runs (1 to 2 atoms): 123 to 161 s each on 8 vCPUs (AMD EPYC).", "r²SCAN+rVV10 single point of a molecule in VASP, after a rough start in RPBE, 4 runs (1 to 2 atoms): 45 to 310 s each on 8 vCPUs (AMD EPYC, Intel Xeon).", "r²SCAN+rVV10 search for saddles and their ends in VASP, with the learned potential PET-MAD choosing the steps (81 atoms): 17,577 s on 32 vCPUs (AMD EPYC).", "search for the lowest product with the learned potential PET-MAD and D3(BJ) (81 atoms): 97 s on 16 vCPUs (AMD EPYC).", "first guesses at the step's saddles with the learned potential PET-MAD and D3(BJ) (81 atoms): 247 s on 16 vCPUs (AMD EPYC).", "relaxations with a learned potential, and not DFT (80 atoms): 16 s on one shared H100.", "checks of the proposed structures with the learned potential PET-MAD and D3(BJ) (81 atoms): 25 s on 8 vCPUs (AMD EPYC).", "rev-vdW-DF2 single point of a molecule in VASP, after a rough start in RPBE, 2 runs (1 to 2 atoms): 82 to 134 s each on 8 vCPUs (AMD EPYC).", "RPBE single point of a molecule in VASP, after a rough start in RPBE, 2 runs (1 to 2 atoms): 48 to 74 s each on 8 vCPUs (AMD EPYC).", "HSE06-D3(BJ) single point of a molecule in VASP, after a rough start in RPBE, 2 runs (1 to 2 atoms): 30 to 70 s each on 8 vCPUs (AMD EPYC).", "rev-vdW-DF2 single point in VASP, after a rough start in RPBE, 2 runs (79 to 81 atoms): 298 to 390 s each on 32 vCPUs (AMD EPYC).", "RPBE single point in VASP, after a rough start in RPBE, 2 runs (79 to 81 atoms): 177 to 181 s each on 32 vCPUs (AMD EPYC, Intel Xeon).", "HSE06-D3(BJ) single point in VASP, after a rough start in RPBE, 3 runs (79 to 81 atoms): 960 to 2,752 s each on 32 vCPUs (AMD EPYC, Intel Xeon).", "rev-vdW-DF2 single point in VASP, after a rough start in RPBE (80 atoms): 229 s on 16 vCPUs (AMD EPYC).", "RPBE single point in VASP, after a rough start in RPBE (80 atoms): 185 s on 16 vCPUs (Intel Xeon).", "r²SCAN+rVV10 force constants by finite differences in VASP, 3 runs (79 to 81 atoms): 3,054 to 6,854 s each on 32 vCPUs (AMD EPYC, Intel Xeon).", "r²SCAN+rVV10 force constants by finite differences in VASP, 2 runs (1 to 2 atoms): 323 to 481 s each on 8 vCPUs (AMD EPYC)."]}